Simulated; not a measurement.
{"formula": "ZrSnSe2", "space_group": "R-3m", "property": "orbital make-up of the electronic states", "method": {"name": "r²SCAN+rVV10, with Löwdin's projections of the states", "program": "our DFT code", "known_error": "In our tests on 61 crystals, our DFT code and VASP agreed within 0.05 eV on a centre and 1 point on a share nine times in ten, but another choice of orbitals often changes a share by 10 to 60% of itself, and typically moves a centre by 0.1 eV, or by 0.3 for an early metal's d and 0.7 for a metal's p."}, "notes": ["Our DFT code projects the states on free atoms' orbitals, made orthogonal by Löwdin's method, and our own script averages over energy, so counts and shares are approximate.", "A shell's centre is the mean energy of the middle 80% of its filled states, over all its element's atoms, and its marks are the means around their 10% and 90% points. Its count includes its share of the bonds, so a formally empty shell has one too.", "Energies are from the Fermi level, and states are counted down to −17 eV. A shell may have gaps between its marks, so its centre is a mean and needn't be a level. Weight in a distant band can pull a mark far out, and the centre too.", "Densities of states are of both spins, and are converged to about 5%, except beside narrow peaks and in dips. Those at the Fermi level are averaged over about 0.1 eV, so beside a steep edge they take in its tail.", "The rest of the states lies in shells that aren't named, such as most elements' outer s, or in no orbital, as between the atoms. Most metals' empty p shells aren't projected on, so their neighbours' counts and shares take in part of that weight.", "These states are calculated without spin–orbit coupling, which would split Se 4p and Sn 5p."], "values": {"filled_shells": {"Zr 4d": {"electrons_per_atom": 2.9, "centre_eV": null, "lower_mark_eV": null, "upper_mark_eV": -0.4}, "Sn 5s": {"electrons_per_atom": 1.8, "centre_eV": -6.55, "lower_mark_eV": -8.5, "upper_mark_eV": -2.2}, "Sn 5p": {"electrons_per_atom": 2.1, "centre_eV": -2.69, "lower_mark_eV": null, "upper_mark_eV": -0.4}, "Se 4p": {"electrons_per_atom": 4.5, "centre_eV": -3.69, "lower_mark_eV": -5.5, "upper_mark_eV": -2.0}}, "states_at_the_fermi_level_per_eV_per_atom": 0.49, "mean_states_per_eV_per_atom_in_ranges_from_the_fermi_level": {"−1.5 to 0 eV": 0.29, "−0.3 to 0 eV": 0.48, "0 to 0.3 eV": 0.49, "0 to 1.5 eV": 0.52}, "shares_at_the_fermi_level_percent": {"Zr 4d": 52, "Sn 5p": 29, "Se 4p": 12, "Sn 5s": 3, "the rest": 4}, "states_at_the_fermi_level_per_eV_per_atom_of_its_element": {"Zr 4d": 1.01, "Sn 5s": 0.066, "Sn 5p": 0.56, "Se 4p": 0.11}}, "structure": {"cell": {"a": 3.647, "c": 27.534}, "sites": [["Zr", "3a", 0, 0, 0], ["Sn", "3b", 0, 0, 0.5], ["Se", "6c", 0, 0, 0.3936]], "relaxed_in": "r²SCAN+rVV10", "starting_structure": "a calculated one from the Alexandria database"}, "ground_state": {"method": "r²SCAN+rVV10", "program": "our DFT code", "energy_above_hull_meV_per_atom": 142, "magnetic_order": "none"}, "notes_on_the_results": {"notes": ["Part of Zr 4d lies far down, among the s bands, which pull its lower mark down to −9.5 eV, and can pull its centre too, which comes out at −3.49 eV, so neither is given as a value.", "Part of Sn 5p lies far down, among the s bands, which pull its lower mark down to −8.1 eV, so that isn't given as a value.", "Within 1.5 eV of the Fermi level the density of states, per eV and atom and averaged over about 0.1 eV, is highest (0.65) at +1.00 eV. Within 1.5 eV of the Fermi level it is lowest (0.14) at −0.75 eV."]}, "run_times": {"this_property": ["Our DFT code, r²SCAN+rVV10 single point with density of states (4 atoms, 11×11×11 k-mesh, 21×21×21 k-mesh for the density of states): 22 s on 16 vCPUs (Intel Xeon)."]}}